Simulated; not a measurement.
{"formula": "La2ZnMnO6", "space_group": "R-3", "property": "orbital make-up of the electronic states", "method": {"name": "r²SCAN+U (U = 1.7 eV on Mn), with Löwdin's projections of the states", "program": "our DFT code", "known_error": "In our tests on eleven compounds of Cr to Ni, VASP's U, which acts on other orbitals than our DFT code's, gave the d states 1 to 9 points more of the valence edge, in one made the lowest empty state another band's, and moved the d states' centre up by up to 0.4 eV and the anion's p down by up to 0.6 in the five where those were compared, while another choice of orbitals often changes a share by 10 to 60% of itself."}, "notes": ["Our DFT code projects the states on free atoms' orbitals, made orthogonal by Löwdin's method, and our own script averages over energy, so counts and shares are approximate.", "A shell's centre is the mean energy of the middle 80% of its filled states, over all its element's atoms, and its marks are the means around their 10% and 90% points. Its count includes its share of the bonds, so a formally empty shell has one too.", "What a shell has below the lowest energy that is counted, as in the 2s bands of N, O and F, is left out, so its count can be short.", "In our tests against measurement (in arXiv:1505.05245 and arXiv:2007.11150), r²SCAN put the d states of Zn and Cd 1.6 to 3.2 eV too high.", "Energies are from the valence-band top, and states are counted down to −12 eV, or −17 for Zn 3d. A shell may have gaps between its marks, so its centre is a mean and needn't be a level. Weight in a distant band can pull a mark far out, and the centre too.", "The U lowers the filled states of the shell that it acts on and raises the empty ones, so these figures depend on its size.", "The shares of the highest filled and the lowest empty state are means over any states that are degenerate with them. Those within 0.3 eV can differ, since a flatter band nearby can outweigh that state.", "The rest of the states lies in shells that aren't named, such as most elements' outer s, or in no orbital, as between the atoms. Most metals' empty p shells aren't projected on, so their neighbours' counts and shares take in part of that weight.", "The d shell of La is wide enough to take in part of the neighbours' states, so its weight in the filled states can be too high.", "The f shell of La is empty in the free atom, so its count is mixed in from other states, and its weight in the filled states depends much on the projection.", "The remaining notes are on the crystal's structure and ground state.", "In our tests on oxides, the gap in r²SCAN with a U missed measured ones by 0.5 eV on average, and was about as often too wide as too narrow.", "r²SCAN+U can choose the wrong magnetic order, or give one to a crystal that really has none."], "structure": {"cell": {"a": 5.551, "c": 13.277}, "sites": [["La", "6c", 0, 0, 0.2505], ["Zn", "3a", 0, 0, 0], ["Mn", "3b", 0, 0, 0.5], ["O", "18f", 0.016, 0.4437, 0.2479]], "relaxed_in": "r²SCAN+U (U = 1.7 eV on Mn)", "starting_structure": "a calculated one from the Materials Project"}, "values": {"filled_shells": {"La 5d": {"electrons_per_atom": 1.1, "centre_eV": -2.64, "lower_mark_eV": -5.0, "upper_mark_eV": -0.9}, "La 4f": {"electrons_per_atom": 0.2, "centre_eV": -1.76, "lower_mark_eV": -4.2, "upper_mark_eV": -0.6}, "Zn 3d": {"electrons_per_atom": 9.9, "centre_eV": -4.46, "lower_mark_eV": -5.4, "upper_mark_eV": -1.8}, "Mn 3d": {"electrons_per_atom": 4.8, "centre_eV": -3.59, "lower_mark_eV": -5.3, "upper_mark_eV": -0.8}, "O 2p": {"electrons_per_atom": 4.9, "centre_eV": -2.22, "lower_mark_eV": -5.0, "upper_mark_eV": -0.5}}, "shares_within_0.3_eV_of_the_valence_band_top_percent": {"O 2p": 83, "Zn 3d": 10, "Mn 3d": 2, "La 5d": 1, "La 4f": 1, "the rest": 3}, "shares_within_0.3_eV_of_the_conduction_band_bottom_percent": {"Mn 3d": 51, "O 2p": 32, "La 5d": 2, "La 4f": 2, "Zn 3d": 1, "the rest": 13}, "shares_of_the_highest_filled_state_percent": {"O 2p": 83, "Zn 3d": 14, "La 5d": 1, "La 4f": 1, "the rest": 2}, "shares_of_the_lowest_empty_state_percent": {"Mn 3d": 54, "O 2p": 27, "La 5d": 2, "La 4f": 1, "the rest": 16}}, "ground_state": {"method": "r²SCAN+U", "program": "our DFT code", "energy_above_hull_meV_per_atom": 0, "magnetic_order": "antiferromagnetic"}, "run_times": {"this_property": ["Our DFT code, r²SCAN+U single point with density of states (20 atoms, 6×6×6 k-mesh, 12×12×12 k-mesh for the density of states, spin-polarised): 2.8 min on 16 vCPUs (Intel Xeon)."]}}